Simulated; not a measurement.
{"formula": "SrCa3O4", "space_group": "Pm-3m", "property": "point defect", "of": {"defect": "Ca vacancy"}, "method": {"name": "HSE06 supercell at one k-point, with the atoms held where r²SCAN left them after a search in PBEsol, and corrected for its size", "program": "VASP 6.6.1, with our DFT code for the band gap and the permittivities, and pydefect 0.10.1 for the correction", "known_error": "This sort of defect wasn't checked systematically, but donors' levels deeper than 0.1 eV were 0.3 eV from measured ones on average, and anion vacancies' 0.5 eV; it binds localised holes less deeply than our study in r²SCAN, by up to 2 eV in the widest gaps."}, "notes": ["VASP then ran HSE06 on six of the defect's structures and on the perfect cell, with the atoms held. Those are the states that were stable in r²SCAN or might become so, and the hybrid hasn't tested any other charge. The valence-band top is the perfect cell's highest level, moved by r²SCAN's step from its k-point to the true top, and the gap of 5.0 eV is HSE06's by our DFT code.", "At a charge of 0 or above, the vacancy's holes can bond the anions around it in many ways. So further starting structures brought those anions together, or moved one towards the empty site. The most promising new structures, if any, were also relaxed in r²SCAN, and count where it finds them clearly lower. A still lower one isn't ruled out.", "Only the nearest neighbours are listed, so longer bonds may be left out.", "The remaining notes are on the crystal's structure and ground state.", "The gap in r²SCAN is typically 20 to 30% too narrow, by our tests."], "caution": "Some of these results are doubtful; see the notes after them.", "structure": {"cell": {"a": 4.901}, "sites": [["Sr", "1a", 0, 0, 0], ["Ca", "3c", 0, 0.5, 0.5], ["O", "1b", 0.5, 0.5, 0.5], ["O", "3d", 0.5, 0, 0]], "relaxed_in": "r²SCAN", "starting_structure": "a calculated one from the Materials Project"}, "values": {"host_band_gap_eV": 5.03, "stable_charges": [2, -1, -2], "further_charges_may_be_stable": true, "transition_levels": [{"charges": "+2/-1", "above_valence_band_eV": 0.43, "below_conduction_band_eV": 4.59}, {"charges": "-1/-2", "above_valence_band_eV": 0.68, "below_conduction_band_eV": 4.34}]}, "ground_state": {"method": "r²SCAN", "program": "our DFT code", "energy_above_hull_meV_per_atom": 45, "magnetic_order": "none"}, "notes_on_the_results": {"notes": ["Charges from +2 to −2 were calculated, in a supercell of 64 atoms whose images lie 9.8 Å apart. There, at one mean-value k-point, away from Γ, VASP relaxed 28 defect structures with PBEsol, and then, with r²SCAN, the best at each charge that the defect held. A relaxation stops, often at its first step in the second functional, once it is predicted to gain under 4 meV more in the first or 8 meV in the second, and that gain is counted. One that runs out of steps may have up to 50 meV left. The size correction (after Kumagai and Oba) uses a static permittivity of 18.2.", "As the Fermi level rises through the gap, the defect's charge goes from +2 to −1, then −2. (+2/−1) lies 0.43 eV above the valence-band top and 4.59 eV below the conduction-band bottom. It takes more than one electron at once (negative U), and there the charge +1 lies 0.03 eV higher and 0 lies 0.25 eV higher. (−1/−2) lies 0.68 eV above the valence-band top and 4.34 eV below the conduction-band bottom.", "Counting from the valence-band top, the study from r²SCAN's energies, in the same gap, has (+1/−1) unsettled at 0.18 eV; (−1/−2) at 1.16 eV. That study's energy at a charge of −1 isn't plain r²SCAN's, whose self-interaction tends to spread a carrier. The trapped hole's energy is taken from its orbital, as calculated in the same structure without that carrier. Not all of that study's levels are settled.", "At a charge of −2, its 6 nearest O (at first 2.45 Å away) move about 0.2 Å outwards. At a charge of −1, with one unpaired electron and 61% of the atoms' spin on one O, its 6 nearest O (at first 2.45 Å away) move about 0.2 Å outwards. At a charge of +2, one O atom nearby moves 2.2 Å, into the empty site, and then has 2 O at 1.47 to 1.51 Å.", "At a charge of +1, HSE06 leaves a force of 1.5 eV/Å, net of any in the perfect cell, on an atom of a localised state that misses being stable by 0.03 eV, so that state might gain up to some tenths of an eV by relaxing. With self-interaction taken out, the study in r²SCAN traps a hole 1.16 eV from the valence-band top, at a charge of −1. Methods can differ by half an eV or more on such a carrier, even on one structure.", "HSE06 often makes so wide a gap too narrow, by a few tenths of an eV or, in the widest, by over 2 eV, so levels may lie further from one edge or both than is given, and one just inside the true gap may be missed."]}, "run_times": {"this_property": ["Our DFT code, r²SCAN single point (8 atoms, 5×5×5 k-mesh): 4 s on 4 vCPUs (Intel Xeon 6975P-C).", "Our DFT code, HSE06 single point (8 atoms, 54 k-points): 6 s on 16 vCPUs (Intel Xeon).", "Our DFT code, r²SCAN single point with band energies (8 atoms, 256 k-points, bands at 4 k-points): 6 s on 4 vCPUs (Intel Xeon 6975P-C).", "Our DFT code, r²SCAN DFPT Γ-point phonons, permittivity and Born charges with their ground state (8 atoms, 5×5×5 k-mesh, further k-points of its own for the field's response): 37 s on 4 vCPUs (Intel Xeon Platinum 8375C).", "pydefect, finite-size charge corrections, 37 runs: 2 to 7 s each on 4 vCPUs, summing to 1.9 min.", "Its runs, timed or not, include those on the perfect crystal, and the semilocal search for the defect's structures."]}}